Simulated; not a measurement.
{"formula": "Al2GeO4(OH)2", "space_group": "C2/c", "property": "refractive index and optical absorption", "method": {"name": "r²SCAN by independent particles, moved to HSE06's gap, without excitons, local fields, phonons or spin–orbit coupling", "program": "dft", "known_error": "In our tests on 54 crystals with direct gaps over 1.2 eV, it missed the refractive index measured below the gap by 3% on average, while Abbe numbers were about a quarter too high, and absorption near the edge was often only half the measured."}, "notes": ["The onsets share the error of HSE06's gap. In our tests on 19 crystals other than halides to which it gave over 6 eV, HSE06 missed the measured gap, mostly an edge of absorption, by 0.65 eV on average, and was usually too narrow.", "The remaining notes are on the crystal's structure and ground state.", "The gap in r²SCAN is typically 20 to 30% too narrow, by our tests."], "structure": {"cell": {"a": 5.324, "b": 8.405, "c": 8.954, "beta": 102.29}, "sites": [["Al", "8f", 0.0774, 0.134, 0.4139], ["Ge", "4e", 0, 0.778, 0.25], ["O", "8f", 0.0701, 0.0921, 0.91], ["O", "8f", 0.0955, 0.3492, 0.4594], ["O", "8f", 0.2284, 0.1552, 0.2376], ["H", "8f", 0.0664, 0.4039, 0.0505]], "relaxed_in": "r²SCAN", "starting_structure": "a calculated one from the Materials Project"}, "values": {"refractive_index_at_long_wavelengths": 1.68, "electronic_permittivity": 2.82, "refractive_index_at_589_nm": 1.69, "refractive_index_at_589_nm_by_polarisation": {"at 8° from c": 1.68, "along b": 1.69, "nearly perpendicular to the bc plane": 1.71}, "birefringence_at_long_wavelengths": 0.029, "birefringence_at_589_nm": 0.029, "abbe_number": 71, "onset_of_direct_absorption_at_1_per_μm_eV": 6.44, "onset_above_band_gap_eV": 0.14, "onset_of_direct_absorption_at_10_per_μm_eV": 7.04, "direct_absorption_at_589_nm_per_μm": 0, "efficiency_of_an_ideal_solar_cell_0.5_μm_thick_by_direct_absorption_percent": 0.0}, "ground_state": {"method": "r²SCAN", "program": "dft", "energy_above_hull_meV_per_atom": 7, "magnetic_order": "none"}, "notes_on_the_results": {"notes": ["Every transition is moved up by 1.23 eV, which makes the least direct gap 6.37 eV, as in HSE06. The band gap in HSE06 is 6.30 eV, and without phonons nothing is absorbed between the two.", "The transition across r²SCAN's least direct gap, at Γ, is weak: its Kane energy 2|p|²/m is 0.10 eV, as a mean over polarisations. That is summed over the 2 transitions within about 0.03 eV of the lowest. The first transition at that point whose mean Kane energy is 1 eV or more lies 0.04 eV higher.", "Some polarisation reaches 1 per μm at 6.41 eV, and at 6.63 eV all of them do, a spread of 0.22 eV. The first polarisation lies at 25° from c and the last at 38° from a, 90° apart.", "Up to 13 eV, the mean ε₂, smoothed, has peaks of 1.3 at 8.1 eV and 3.1 at 12.1 eV."]}, "run_times": {"this_property": ["HSE06 single point with band energies (22 atoms, 30 k-points, bands at 6 k-points): 23 s on 16 vCPUs (AMD EPYC).", "r²SCAN single point with independent-particle optics, 2 runs (22 atoms, 96 k-points): 16 s (1 k-point for the optics, 35 empty bands) and 3.4 min (51 empty bands) on 4 vCPUs (AMD EPYC).", "Together these used 21 vCPU-minutes."]}}